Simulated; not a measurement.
{"subject": "A step of wet etching: the Si–H bond of SiF₃–H, attacked in water by HO₂⁻, as an oxidant, with 3 further water molecules", "context": "The molecule can be a dissolved product of etching. The etchant is met in the SC-1 clean. Clusters and etchants are crossed systematically, so this needn't be a workable etch, and one step's rate isn't a film's etch rate.", "cluster_smiles": "F[Si:1](F)(F)[H:2]", "etchant_smiles": "[O-:3][OH:4]", "numbered_atoms": "1 is the centre, 2 leaves it, and 3 or an atom like it attacks, and parts from 4. Protons on N, O, S and halogens are free to move, so the names are of the starting forms.", "total_charge": -1, "method": {"search": "A learned potential (OrbMol-v2), with a correction for the solvent that we fitted to DFT, searched at random for the complexes, intermediates and saddles, with protons passing directly or by way of the other molecules. It kept only paths on which the named etchant breaks the named bond, though a water may bind the centre too, and which leave the cluster's other bonds whole. So an attack by another of the molecules, on another bond or on a capping group may be faster. Most of that search ran on a quicker network that we taught to copy the potential, which then refined the lowest. All structures are closed shells, so no path by way of radicals, or of the solid's own electrons and holes, was searched.", "structures_and_vibrations": "B3LYP-D4 in PySCF, in a C-PCM continuum of water with SMD's radii (but at least 2 Å for metals), then converged the lowest candidates, followed each saddle downhill to both its ends by relaxations in short steps, and gave the vibrations, by differences of its forces. Its basis is def2-SVP on H to F, and def2-TZVP on heavier atoms without the main groups' f functions, with diffuse functions on N, chalcogens and halogens. Every structure, vibration and energy here is from DFT or beyond. ", "energies": "Final energies are single points by PySCF, in the def2-TZVPD basis with density fitting, in SMD's continuum of water at 25 °C, with SMD18's radii for Br and I and at least 2 Å for each metal. Elements past Kr have def2's scalar-relativistic core potentials, and there is no other relativity, no spin–orbit coupling and no counterpoise correction. The second continuum is C-PCM, with 1.2 times the van der Waals radii (1.32 Å for H, and at least 2.4 Å for metals) and no surface tensions. The values in a vacuum are on the same structures. There most ions with two or more negative charges don't bind their last electrons, which only the basis holds in. CCSD(T) is a composite estimate of its basis limit in a vacuum, with ωB97M-V's solvation energy added: Hartree–Fock in quadruple zeta, MP2's correlation extrapolated from triple and quadruple zeta (both by PySCF), and Psi4's DLPNO-CCSD(T) less its local MP2 in triple zeta, with its normal cut-offs, but for a tight one on pairs and looser ones on triples. The bases are jun-cc-pV(n+d)Z for H, B to F and Al to Cl, cc-pwCVnZ for the d block, and aug-cc-pwCVnZ less its highest diffuse shell for the heavier p block, with core potentials from Cu on. The d block's outer cores and the heavier p block's d shells are correlated, and other cores are frozen. On 14 small reactions of ours, the local approximation was 0.014 eV (0.6% of their mean size) from canonical CCSD(T) on average, and at most 0.04 eV (3%), and bound every complex a little too weakly.", "charges_and_bond_orders": "Charges, Wiberg's bond orders (both in intrinsic atomic orbitals) and frontier levels are ωB97M-V's in SMD. Atoms are numbered by their lines in that point's own structure, and angles are in degrees.", "free_energies": "A free energy adds to each method's energy the zero-point and thermal terms of a rigid rotor and harmonic oscillator, with Grimme's free-rotor entropy for soft modes, at 1 mol/L. Each state is the lowest arrangement that was found for it, with no symmetry number or entropy of conformers, so values are for one bond. Changes of conformer and of hydrogen bonds, the moves of protons away from an intermediate's centre or within the reactants' and products' complexes, and a metal's uptake of water are all taken to be fast.", "barriers_and_rates": "The barrier is the largest rise in free energy along the path, from the separate reactants, their complex, or any intermediate that is reached before that rise's top. B3LYP-D4, with estimated thermal terms, judges which minima off the path are so reached. But where such a minimum seemed deep enough to raise the barrier, and its way in lay within about 30 kJ/mol of that top, ωB97M-V at 25 °C settles it for all methods. Every method's barrier is along the path that is lowest by ωB97M-V, which needn't be its own lowest. Rates are Eyring's, with no tunnelling or recrossing. The continuum is that of pure water at 25 °C at every temperature, which is a rough stand-in for a hot or concentrated bath, and its own entropy is counted in the energy. Bringing molecules together costs a gas's entropy here, so a barrier from the separate reactants probably grows too fast with temperature, by roughly 15 kJ/mol in 100 K, and these rates give no reliable activation energy."}, "known_errors": "These calculations missed their check against measurements, in every method. On 31 measured rates of molecules in water, ωB97M-V's barriers are 13 kJ/mol (17%) off on average, which is over a hundredfold in rate. It orders 49 of 53 clearly different pairs of molecules' rates rightly, but its differences are about as far off as the measured ones are large. Against 19 etch rates of Si, Ge and their compounds, each taken as one site's barrier, it's 27 kJ/mol (30%) off, and orders only 16 of 21 clear pairs rightly, so it doesn't predict selectivities. Its 22 activation energies are 30 kJ/mol (51%) too low on average. No molecule tested an oxidation, fluoride's attack on Si, or any bond of Si or Ge but Si–O, and nothing tested HfO₂, ZrO₂, a low-k film or any III–V compound but AlN. For Si–Si and Si–H bonds, ωB97M-V's barriers are 4 kJ/mol (5%) off on average against five etch rates of silicon, in baths with no oxidant. In our oxidations by peroxides, ωB97M-V is on average 14 kJ/mol (about 12% of the barrier) above CCSD(T) at 100 highest saddles whose O–O is over 1.7 Å, by up to 49, but on average level with it at 292 shorter ones. So a barrier with a long O–O is probably too high, and its choice between two mechanisms with unlike O–O lengths is unreliable. The products' complex is the lowest oxidised form that was found, which may lie further steps beyond the last saddle. In our own tests, three new searches in place of the one, with an earlier and less thorough way of following them up, moved 102 barriers by 4 kJ/mol (6%) on average, 13 of them by over 10, and by at most 26. Converging and vibrating the structures again in a triple-zeta basis on every atom moved 21 smaller cases' barriers by 1.2 kJ/mol (1.4%) on average, and by at most 4. The forces leave out the grid's response. Adding it, on a finer grid, moved 34 structures' free energies by 0.3 kJ/mol on average (0.4% of a typical barrier), and by at most 3.", "separate_reactants": {"about": "The zero of every level is the cluster alone at 1 mol/L, and the etchant together with its waters at 1 mol/L, each in the continuum. The etchant's waters are arranged as in a further search, for forms with fewer hydrogen bonds, whose softer vibrations lower the free energy. ", "cluster": {"centre": "Si2", "centre's_charge": 1.9, "centre's_neighbours": [{"atoms": "Si2–H5", "group": "H, which leaves", "length_ang": 1.453, "bond_order": 0.87, "charge": -0.18}, {"atoms": "Si2–F1", "group": "F", "length_ang": 1.59, "bond_order": 0.66, "charge": -0.57, "hydrogen_bonds_accepted": 0, "angle_from_the_leaving_atom": 112}, {"atoms": "Si2–F3", "group": "F", "length_ang": 1.59, "bond_order": 0.66, "charge": -0.57, "hydrogen_bonds_accepted": 0, "angle_from_the_leaving_atom": 112}, {"atoms": "Si2–F4", "group": "F", "length_ang": 1.59, "bond_order": 0.66, "charge": -0.57, "hydrogen_bonds_accepted": 0, "angle_from_the_leaving_atom": 112}], "highest_filled_eV": -13.462, "lowest_empty_eV": 1.014}, "etchant_with_its_waters": {"molecules": "HO₂⁻ + 3 H₂O", "highest_filled_eV": -8.871, "imaginary_modes_counted_as_real_per_cm": ["54i"]}}, "mechanism": "oxidation in several steps", "lowest_path_found": [{"point": "the reactants' complex", "molecules": "SiHF₃ + HO₂⁻ + 3 H₂O", "free_energy_at_25_C_kJ_per_mol": {"ωB97M-V": 29.8, "PBE0-D3(BJ)": 31.8, "r²SCAN-D4": 27.6, "LC-ωPBE-D3(BJ)": 32.0, "CCSD(T)": 31.2, "ωB97M-V in C-PCM": 34.2}, "energy_without_thermal_terms_by_ωB97M-V_kJ_per_mol": -16.3, "centre": "Si2", "centre's_charge": 1.87, "centre's_neighbours": [{"atoms": "Si2–H5", "group": "H, which leaves", "length_ang": 1.449, "bond_order": 0.87, "charge": -0.18}, {"atoms": "Si2–F1", "group": "F", "length_ang": 1.59, "bond_order": 0.66, "charge": -0.57, "hydrogen_bonds_accepted": 0, "angle_from_the_leaving_atom": 113}, {"atoms": "Si2–F3", "group": "F", "length_ang": 1.593, "bond_order": 0.66, "charge": -0.57, "hydrogen_bonds_accepted": 0, "angle_from_the_leaving_atom": 111}, {"atoms": "Si2–F4", "group": "F", "length_ang": 1.59, "bond_order": 0.66, "charge": -0.57, "hydrogen_bonds_accepted": 0, "angle_from_the_leaving_atom": 113}], "imaginary_modes_counted_as_real_per_cm": ["42i"]}, {"point": "held point 1", "what": "No lower saddle was found for this part, in which Si2–O6 forms. In its place this is the structure relaxed with Si2–O7 held apart, from which DFT falls to this part's other end when it's let go. But that descent doesn't close the held bond, and stops with those atoms still 2.67 Å apart.", "force_left_on_that_bond_eV_per_ang": 0.15, "free_energy_at_25_C_kJ_per_mol": {"ωB97M-V": 26.1, "PBE0-D3(BJ)": 30.8, "r²SCAN-D4": 23.8, "LC-ωPBE-D3(BJ)": 31.0, "CCSD(T)": 27.5, "ωB97M-V in C-PCM": 28.9}, "energy_without_thermal_terms_by_ωB97M-V_kJ_per_mol": -22.5, "note": "By ωB97M-V, with the thermal terms, it lies under a neighbouring minimum, and so is no barrier from that side.", "centre": "Si2", "centre's_charge": 1.86, "centre's_neighbours": [{"atoms": "Si2–H5", "group": "H, which leaves", "length_ang": 1.449, "bond_order": 0.87, "charge": -0.18}, {"atoms": "Si2–F1", "group": "F", "length_ang": 1.591, "bond_order": 0.66, "charge": -0.57, "hydrogen_bonds_accepted": 0, "angle_from_the_leaving_atom": 115}, {"atoms": "Si2–F3", "group": "F", "length_ang": 1.6, "bond_order": 0.65, "charge": -0.58, "hydrogen_bonds_accepted": 0, "angle_from_the_leaving_atom": 109}, {"atoms": "Si2–F4", "group": "F", "length_ang": 1.592, "bond_order": 0.65, "charge": -0.57, "hydrogen_bonds_accepted": 0, "angle_from_the_leaving_atom": 114}, {"atoms": "Si2–O7", "group": "OH(O)", "length_ang": 4.165, "bond_order": 0, "charge": -0.51, "hydrogen_bonds_accepted": 0, "angle_from_the_leaving_atom": 64}]}, {"point": "intermediate 1", "what": "an adduct", "molecules": "SiH₂O₂F₃⁻ + 3 H₂O", "free_energy_at_25_C_kJ_per_mol": {"ωB97M-V": -48.4, "PBE0-D3(BJ)": -45.7, "r²SCAN-D4": -49.5, "LC-ωPBE-D3(BJ)": -44.7, "CCSD(T)": -42.4, "ωB97M-V in C-PCM": -57.1}, "energy_without_thermal_terms_by_ωB97M-V_kJ_per_mol": -120.3, "centre": "Si2", "centre's_charge": 1.77, "centre's_neighbours": [{"atoms": "Si2–H5", "group": "H, which leaves", "length_ang": 1.482, "bond_order": 0.8, "charge": -0.25}, {"atoms": "Si2–F1", "group": "F", "length_ang": 1.7, "bond_order": 0.51, "charge": -0.66, "hydrogen_bonds_accepted": 0, "angle_from_the_leaving_atom": 90}, {"atoms": "Si2–F3", "group": "F", "length_ang": 1.643, "bond_order": 0.59, "charge": -0.61, "hydrogen_bonds_accepted": 0, "angle_from_the_leaving_atom": 124}, {"atoms": "Si2–F4", "group": "F", "length_ang": 1.644, "bond_order": 0.58, "charge": -0.61, "hydrogen_bonds_accepted": 0, "angle_from_the_leaving_atom": 125}, {"atoms": "Si2–O6", "group": "O(O)", "length_ang": 1.769, "bond_order": 0.55, "charge": -0.55, "hydrogen_bonds_accepted": 1, "angle_from_the_leaving_atom": 83}]}, {"point": "saddle 1", "what": "Between the two ends of its descents, H5–O7 forms, Si2–H5 breaks and O6–O7 breaks.", "unstable_mode_per_cm": "734i", "that_mode_mostly_changes": ["H5–O7"], "free_energy_at_25_C_kJ_per_mol": {"ωB97M-V": 28.2, "PBE0-D3(BJ)": 9.4, "r²SCAN-D4": -28.1, "LC-ωPBE-D3(BJ)": 51.4, "CCSD(T)": 14.4, "ωB97M-V in C-PCM": 22.2}, "energy_without_thermal_terms_by_ωB97M-V_kJ_per_mol": -29.6, "centre": "Si2", "centre's_charge": 1.9, "centre's_neighbours": [{"atoms": "Si2–H5", "group": "H, which leaves", "length_ang": 1.6, "bond_order": 0.46, "charge": -0.12}, {"atoms": "Si2–F1", "group": "F", "length_ang": 1.63, "bond_order": 0.58, "charge": -0.59, "hydrogen_bonds_accepted": 1, "angle_from_the_leaving_atom": 94}, {"atoms": "Si2–F3", "group": "F", "length_ang": 1.631, "bond_order": 0.59, "charge": -0.6, "hydrogen_bonds_accepted": 0, "angle_from_the_leaving_atom": 161}, {"atoms": "Si2–F4", "group": "F", "length_ang": 1.623, "bond_order": 0.6, "charge": -0.59, "hydrogen_bonds_accepted": 0, "angle_from_the_leaving_atom": 95}, {"atoms": "Si2–O7", "group": "O(O)", "length_ang": 1.652, "bond_order": 0.74, "charge": -0.59, "hydrogen_bonds_accepted": 0, "angle_from_the_leaving_atom": 60}], "other_changing_bonds": [{"atoms": "H5–O7", "length_ang": 1.628, "bond_order": 0.29}, {"atoms": "O6–O7", "length_ang": 1.772, "bond_order": 0.59}]}, {"point": "the products' complex", "molecules": "SiH₂O₂F₃⁻ + 3 H₂O", "free_energy_at_25_C_kJ_per_mol": {"ωB97M-V": -505.5, "PBE0-D3(BJ)": -495.4, "r²SCAN-D4": -499.9, "LC-ωPBE-D3(BJ)": -504.5, "CCSD(T)": -511.5, "ωB97M-V in C-PCM": -511.6}, "energy_without_thermal_terms_by_ωB97M-V_kJ_per_mol": -585.3, "centre": "Si2", "centre's_charge": 1.99, "centre's_neighbours": [{"atoms": "Si2–H5", "group": "H(O), which leaves", "length_ang": 2.271, "bond_order": 0, "charge": 0.38}, {"atoms": "Si2–F1", "group": "F", "length_ang": 1.713, "bond_order": 0.49, "charge": -0.66, "hydrogen_bonds_accepted": 0}, {"atoms": "Si2–F3", "group": "F", "length_ang": 1.651, "bond_order": 0.58, "charge": -0.61, "hydrogen_bonds_accepted": 0}, {"atoms": "Si2–F4", "group": "F", "length_ang": 1.706, "bond_order": 0.49, "charge": -0.66, "hydrogen_bonds_accepted": 0}, {"atoms": "Si2–O6", "group": "OH", "length_ang": 1.656, "bond_order": 0.74, "charge": -0.95, "hydrogen_bonds_accepted": 0}, {"atoms": "Si2–O8", "group": "OH", "length_ang": 1.685, "bond_order": 0.66, "charge": -0.89, "hydrogen_bonds_accepted": 1}], "imaginary_modes_counted_as_real_per_cm": ["2i"]}], "barrier": {"at_25_C_kJ_per_mol": {"ωB97M-V": 86.6, "PBE0-D3(BJ)": 64.5, "r²SCAN-D4": 28.8, "LC-ωPBE-D3(BJ)": 107.2, "CCSD(T)": 64.8, "ωB97M-V in C-PCM": 88.5}, "range_over_the_methods_kJ_per_mol": 78.4, "that_range_as_percent_of_ωB97M-V's_barrier": 91, "by_ωB97M-V_it_runs": "from intermediate 2, a side well that is reached more easily than that top, to saddle 1", "its_parts_by_ωB97M-V_kJ_per_mol": {"energy_in_a_vacuum": 91.4, "the_continuum": 16.6, "zero_point_energy": -16.2, "thermal_enthalpy": 3.7, "minus_T_times_entropy": -8.9}, "the_same_rise_by_the_structures'_B3LYP-D4_kJ_per_mol": 65.0}, "rates": [{"celsius": 25, "barrier_by_ωB97M-V_kJ_per_mol": 86.6, "log10_of_the_rate_per_second_with_1_mol_per_L_of_etchant": {"ωB97M-V": -2.4, "PBE0-D3(BJ)": 1.5, "r²SCAN-D4": 7.7, "LC-ωPBE-D3(BJ)": -6.0, "CCSD(T)": 1.4, "ωB97M-V in C-PCM": -2.7}}, {"celsius": 80, "barrier_by_ωB97M-V_kJ_per_mol": 85.4, "log10_of_the_rate_per_second_with_1_mol_per_L_of_etchant": {"ωB97M-V": 0.2, "PBE0-D3(BJ)": 3.5, "r²SCAN-D4": 7.6, "LC-ωPBE-D3(BJ)": -2.8, "CCSD(T)": 3.4, "ωB97M-V in C-PCM": -0.1}}], "other_minima": [{"point": "intermediate 2", "what": "an adduct", "molecules": "SiH₂OF₃⁻ + H₂O₂ + 2 H₂O", "free_energy_at_25_C_kJ_per_mol": {"ωB97M-V": -58.4, "PBE0-D3(BJ)": -55.0, "r²SCAN-D4": -56.9, "LC-ωPBE-D3(BJ)": -55.8, "CCSD(T)": -50.4, "ωB97M-V in C-PCM": -66.3}, "energy_without_thermal_terms_by_ωB97M-V_kJ_per_mol": -137.6, "centre": "Si2", "centre's_charge": 1.76, "centre's_neighbours": [{"atoms": "Si2–H5", "group": "H, which leaves", "length_ang": 1.475, "bond_order": 0.82, "charge": -0.26}, {"atoms": "Si2–F1", "group": "F", "length_ang": 1.764, "bond_order": 0.45, "charge": -0.64, "hydrogen_bonds_accepted": 1, "angle_from_the_leaving_atom": 88}, {"atoms": "Si2–F3", "group": "F", "length_ang": 1.648, "bond_order": 0.58, "charge": -0.61, "hydrogen_bonds_accepted": 0, "angle_from_the_leaving_atom": 119}, {"atoms": "Si2–F4", "group": "F", "length_ang": 1.705, "bond_order": 0.49, "charge": -0.67, "hydrogen_bonds_accepted": 0, "angle_from_the_leaving_atom": 91}, {"atoms": "Si2–O8", "group": "OH", "length_ang": 1.67, "bond_order": 0.71, "charge": -0.9, "hydrogen_bonds_accepted": 1, "angle_from_the_leaving_atom": 125}]}], "ways_into_side_wells": [{"from": "an adduct", "to": "intermediate 2", "point": "saddle 2", "what": "Between the two ends of its descents, Si2–O7 breaks, H11 moves from O9 to O7, H14 moves from O10 to O9 and H17 moves from O8 to O10.", "unstable_mode_per_cm": "715i", "that_mode_mostly_changes": ["O9–H14", "O10–H14"], "free_energy_at_25_C_kJ_per_mol": {"ωB97M-V": 2.0, "PBE0-D3(BJ)": 0.4, "r²SCAN-D4": -14.0, "LC-ωPBE-D3(BJ)": -0.9, "CCSD(T)": 21.6, "ωB97M-V in C-PCM": 0.1}, "energy_without_thermal_terms_by_ωB97M-V_kJ_per_mol": -73.3, "centre": "Si2", "centre's_charge": 1.71, "centre's_neighbours": [{"atoms": "Si2–H5", "group": "H, which leaves", "length_ang": 1.523, "bond_order": 0.72, "charge": -0.32}, {"atoms": "Si2–F1", "group": "F", "length_ang": 1.723, "bond_order": 0.47, "charge": -0.67, "hydrogen_bonds_accepted": 0, "angle_from_the_leaving_atom": 91}, {"atoms": "Si2–F3", "group": "F", "length_ang": 1.712, "bond_order": 0.49, "charge": -0.66, "hydrogen_bonds_accepted": 0, "angle_from_the_leaving_atom": 93}, {"atoms": "Si2–F4", "group": "F", "length_ang": 1.732, "bond_order": 0.47, "charge": -0.68, "hydrogen_bonds_accepted": 0, "angle_from_the_leaving_atom": 91}, {"atoms": "Si2–O7", "group": "O(O)", "length_ang": 1.905, "bond_order": 0.42, "charge": -0.51, "hydrogen_bonds_accepted": 1, "angle_from_the_leaving_atom": 87}, {"atoms": "Si2–O8", "group": "OH", "length_ang": 1.765, "bond_order": 0.54, "charge": -0.86, "hydrogen_bonds_accepted": 1, "angle_from_the_leaving_atom": 173}], "other_changing_bonds": [{"atoms": "O7–H11", "length_ang": 1.471, "bond_order": 0.22}, {"atoms": "O8–H17", "length_ang": 1.472, "bond_order": 0.22}, {"atoms": "O9–H11", "length_ang": 1.049, "bond_order": 0.62}, {"atoms": "O9–H14", "length_ang": 1.218, "bond_order": 0.41}, {"atoms": "O10–H14", "length_ang": 1.202, "bond_order": 0.43}, {"atoms": "O10–H17", "length_ang": 1.047, "bond_order": 0.62}]}], "net_reaction": {"about": "That bond's reaction with the neutral reagent, between separate molecules in the continuum with no explicit water, each at 1 mol/L but for water, which is pure. The path's own products may differ from these, as by taking up water. Against eight measured equilibria, ωB97M-V's net reactions are 28 kJ/mol (109%) too favourable for the four in which HF replaces a borate's OH, and 6 (47%) off on average for the rest.", "smiles": "F[SiH](F)F + OO >> O + O[Si](F)(F)F", "free_energy_at_25_C_kJ_per_mol": {"ωB97M-V": -442.5, "PBE0-D3(BJ)": -437.4, "r²SCAN-D4": -442.3, "LC-ωPBE-D3(BJ)": -442.9, "CCSD(T)": -455.8, "ωB97M-V in C-PCM": -440.4}, "energy_without_thermal_terms_by_ωB97M-V_kJ_per_mol": -458.6}, "other_saddles_or_held_points": {"about": "These are the structures' own B3LYP-D4 energies, with no thermal terms, above the reactants' complex. None is on the paths above.", "list": [{"between": ["intermediate 1", "an adduct"], "is_a_saddle": true, "energy_kJ_per_mol": -80.1, "changing_bonds_ang": ["Si–O 2.89"]}, {"between": ["an adduct", "an adduct"], "is_a_saddle": true, "energy_kJ_per_mol": -48.4, "changing_bonds_ang": ["O–H 1.03", "O–H 1.25", "O–H 1.17", "O–H 1.55"]}, {"between": ["intermediate 2", "an adduct"], "is_a_saddle": true, "energy_kJ_per_mol": -42.1, "changing_bonds_ang": ["O–H 1.30", "O–H 1.12", "O–H 1.32", "O–H 1.14"]}, {"between": ["intermediate 2", "intermediate 1"], "is_a_saddle": true, "energy_kJ_per_mol": -36.1, "changing_bonds_ang": ["Si–O 1.98", "Si–O 1.87", "O–H 1.22", "O–H 1.25", "O–H 1.21", "O–H 1.18"]}, {"between": ["the products' complex", "an adduct"], "is_a_saddle": true, "energy_kJ_per_mol": -33.2, "changing_bonds_ang": ["Si–H 1.59", "H–O 1.64", "O–O 1.77"]}, {"between": ["the products' complex", "an adduct"], "is_a_saddle": true, "energy_kJ_per_mol": -30.1, "changing_bonds_ang": ["Si–H 1.55", "H–O 1.84", "O–O 1.63"]}, {"between": ["the reactants' complex", "an adduct"], "is_a_saddle": false, "energy_kJ_per_mol": -2.8, "changing_bonds_ang": ["Si–O 3.37"]}]}, "starts_in_the_search": 7643, "series": ["Si–H, with F or SiH₃ on the centre, in which what changes is the number of SiH₃ groups on the centre", "Si–H, with F or GeH₃ on the centre, in which what changes is the number of GeH₃ groups on the centre", "Si–H, with H or F on the centre, in which what changes is the number of F groups on the centre", "Si–H, with OH or F on the centre, in which what changes is the number of F groups on the centre", "SiF₃–H with each etchant"], "structures_ang": {"the separate cluster": ["F 0.373 0.814 1.287", "Si -0.049 0.029 -0.030", "F 1.242 -0.058 -0.954", "F -0.407 -1.457 0.408", "H -1.159 0.673 -0.711"], "the reactants' complex": ["F -1.186 0.569 2.007", "Si -2.154 0.380 0.760", "F -3.637 0.542 1.317", "F -1.908 1.612 -0.215", "H -1.978 -0.900 0.101", "O 0.874 -0.386 -0.409", "O 2.183 -0.734 -0.968", "O 0.514 -2.284 1.389", "O 1.374 2.064 0.440", "O -0.569 -0.350 -2.622", "H 2.730 -0.864 -0.175", "H 0.591 -1.842 2.247", "H 0.634 -1.548 0.712", "H 2.115 2.370 -0.101", "H 1.175 1.134 0.105", "H -0.024 -0.346 -1.776", "H -0.735 0.584 -2.812"], "held point 1": ["F -0.857 1.415 -1.352", "Si -0.860 0.086 -2.226", "F -1.555 0.507 -3.603", "F 0.642 -0.266 -2.618", "H -1.584 -1.025 -1.643", "O 0.267 -0.455 0.503", "O 0.845 -1.632 1.164", "O 0.228 1.332 2.484", "O -2.304 -0.722 1.100", "O 2.469 0.816 -0.247", "H 0.792 -2.312 0.471", "H 1.106 1.738 2.492", "H 0.264 0.661 1.740", "H -1.330 -0.616 0.880", "H -2.382 -0.420 2.017", "H 1.627 0.329 0.004", "H 2.633 0.563 -1.167"], "intermediate 1": ["F -0.606 3.904 -0.644", "Si -0.543 2.225 -0.904", "F -1.635 2.345 -2.125", "F -1.312 1.954 0.523", "H 0.926 2.309 -1.085", "O -0.275 0.500 -1.187", "O -1.455 -0.346 -1.149", "O 1.940 -0.976 -0.703", "O -1.418 -1.351 1.360", "O 1.197 -2.070 1.674", "H -1.441 -0.691 -0.213", "H 1.154 -0.403 -0.899", "H 2.688 -0.363 -0.640", "H -0.481 -1.628 1.535", "H -1.606 -0.667 2.021", "H 1.544 -1.711 0.816", "H 1.323 -3.030 1.618"], "saddle 1": ["F 0.738 -2.399 0.089", "Si 0.464 -1.212 -0.993", "F -1.094 -0.946 -0.589", "F 0.171 -1.899 -2.434", "H 2.016 -0.953 -1.287", "O 0.001 1.599 -0.298", "O 1.095 0.305 -0.816", "O -1.539 1.767 -2.549", "O -0.448 0.865 2.257", "O 1.053 -1.368 2.892", "H 0.675 2.299 -0.320", "H 0.510 -0.579 2.652", "H -2.013 0.923 -2.588", "H -0.991 1.706 -1.726", "H -0.297 1.149 1.314", "H 1.050 -1.912 2.089", "H -1.393 0.656 2.306"], "the products' complex": ["F -0.504 -2.967 -1.544", "Si -0.026 -1.982 -0.226", "F 0.260 -3.354 0.647", "F 0.534 -1.063 1.098", "H -1.665 -0.576 0.476", "O -1.534 -1.299 -0.181", "O -0.135 2.585 0.584", "O 1.237 -1.342 -1.140", "O 1.696 1.345 -1.024", "O -2.057 0.853 1.466", "H -0.504 3.306 0.051", "H 1.564 0.365 -1.052", "H 1.256 -1.668 -2.052", "H 2.592 1.468 -0.675", "H 0.522 2.136 -0.007", "H -1.872 0.694 2.403", "H -1.365 1.500 1.175"], "intermediate 2": ["F 1.046 -2.165 0.089", "Si -0.587 -2.063 -0.572", "F -1.163 -2.161 0.968", "F -2.179 -2.004 -1.180", "H -0.315 -3.307 -1.316", "O 2.035 0.779 -0.212", "O 2.605 -0.106 0.777", "O -0.295 -0.525 -1.156", "O -1.825 1.548 -0.206", "O 0.390 2.326 1.198", "H 2.079 -0.929 0.632", "H -1.374 0.760 -0.596", "H 1.468 1.396 0.342", "H -2.530 1.183 0.352", "H 0.580 -0.139 -0.936", "H -0.469 2.129 0.742", "H 0.533 3.277 1.077"], "saddle 2": ["F -0.263 -0.797 -1.493", "Si 1.117 -0.943 -0.472", "F 1.299 -2.584 -0.925", "F 2.462 -1.081 0.611", "H 2.032 -0.457 -1.587", "O 1.704 1.780 -0.794", "O 0.923 0.882 0.038", "O 0.015 -1.298 0.861", "O -1.437 1.752 -0.001", "O -2.272 -0.270 1.007", "H -0.433 1.449 -0.014", "H 2.089 1.143 -1.442", "H 0.469 -1.355 1.714", "H -1.964 0.780 0.510", "H -1.499 2.510 0.604", "H -2.885 -0.738 0.416", "H -1.356 -0.774 0.967"]}, "run_times": ["search by a learned potential (OrbMol-v2) plus a model of solvation, 3 runs (12 to 17 atoms): 128 to 1,127 s each on 16 vCPUs (AMD EPYC).", "convergence of saddles, with the descents to their ends, by B3LYP-D4 in C-PCM water, in PySCF, 10 runs (17 atoms): 209 to 363 s each on 8 vCPUs (AMD EPYC, Intel Xeon).", "relaxation of the lowest candidates by B3LYP-D4 in C-PCM water, in PySCF, 4 runs (17 atoms): 170 to 281 s each on 8 vCPUs (AMD EPYC).", "vibrations by B3LYP-D4 in C-PCM water, in PySCF, 7 runs (17 atoms): 176 to 238 s each on 16 vCPUs (AMD EPYC, Intel Xeon).", "def2-TZVPD single points in PySCF, in four functionals in SMD water, and in ωB97M-V also in C-PCM and a vacuum, 18 runs (3 to 17 atoms): 18 to 412 s each on 4 vCPUs (AMD EPYC, Intel Xeon).", "search by a learned potential (OrbMol-v2) plus a model of solvation, 4 runs (3 to 6 atoms): 10 to 93 s each on 4 vCPUs (AMD EPYC).", "relaxation of the lowest candidates by B3LYP-D4 in C-PCM water, in PySCF, 6 runs (3 to 12 atoms): 16 to 139 s each on 4 vCPUs (AMD EPYC).", "vibrations by B3LYP-D4 in C-PCM water, in PySCF, 6 runs (3 to 12 atoms): 7 to 170 s each on 4 vCPUs (AMD EPYC).", "search by a learned potential (OrbMol-v2) plus a model of solvation, with no result as it stopped with an error: 42 s on 16 vCPUs (Intel Xeon)."]}